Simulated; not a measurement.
{"formula": "Ga4Al2O9", "space_group": "P-3c1", "property": "quasiparticle band gap", "method": {"name": "G₀W₀ from r²SCAN, without phonons or spin–orbit coupling, but for the values that name the coupling", "program": "dft", "known_error": "In our tests on 25 oxides such as SnO₂, CaO and LaAlO₃, G₀W₀ from r²SCAN missed 12 measured band gaps by 0.4 eV on average, either way, and lay 0.3 above 13 edges of absorption."}, "notes": ["For the gap with spin–orbit coupling, each band edge is moved as the coupling moves it in r²SCAN.", "Excitons absorb light below this gap: by some tens of meV in a covalent semiconductor, by up to several tenths of an eV in an oxide, and by 1 to 4 eV where molecular ions or separate groups, such as NO₂⁻ or VO₄³⁻, hold them.", "The DFT code gives the quasiparticle levels, and our own scripts extrapolate them in plane waves and k-points and interpolate them onto a denser mesh of k-points.", "Coordinates of k are in the reciprocal axes of the conventional cell."], "values": {"band_gap_eV": 6.43, "gap_type": "indirect", "valence_top_at": "near k = (0.14, 0.14, 0)", "conduction_bottom_at": "Γ", "least_direct_gap_eV": 6.6, "least_direct_gap_at": "Γ", "numerical_error_eV": 0.07, "quasiparticle_weight_at_valence_top": 0.8, "quasiparticle_weight_at_conduction_bottom": 0.85, "gap_between_the_same_states_in_r²SCAN_eV": 4.49, "gap_between_the_same_states_with_bare_exchange_eV": 14.3, "band_gap_with_spin_orbit_eV": 6.43, "least_direct_gap_with_spin_orbit_eV": 6.59}, "structure": {"cell": {"a": 4.91, "c": 13.298}, "sites": [["Ga", "4d", "1/3", "2/3", 0.0228], ["Ga", "4d", "1/3", "2/3", 0.3121], ["Al", "4c", 0, 0, 0.1482], ["O", "6f", 0.2948, 0, 0.25], ["O", "12g", 0.0287, 0.3517, 0.9153]], "relaxed_in": "r²SCAN", "starting_structure": "a calculated one from the Alexandria database"}, "ground_state": {"method": "r²SCAN", "program": "dft", "energy_above_hull_meV_per_atom": 20, "band_gap_eV": 4.49, "magnetic_order": "none"}, "notes_on_the_results": {"notes": ["On 36 k-points, with the screening and the empty bands cut off at 100 eV, G₀W₀'s gap is an unconverged 6.11 eV. Extrapolating the mesh, from 9 and 36 points, changes that by −0.01 eV. Extrapolating the basis, by runs with harder PAW files and cutoffs of up to 260 eV on a coarser mesh, and by a remainder that is fitted to higher cutoffs in small cells, changes it by +0.33 eV. An edge lies between the mesh's points, where the correction is interpolated. The numerical error is about ±0.07 eV, mostly from the basis.", "Spin–orbit coupling changes r²SCAN's gap by under 0.02 eV."]}, "run_times": {"this_property": ["G₀W₀@r²SCAN quasiparticle energies with their ground state, 3 runs (30 atoms): from 34 s (4 k-points, 742 bands, 100 eV screening cutoff) to 86 s (4 k-points, 838 bands, 105 eV screening cutoff) on 4 vCPUs (Intel Xeon), summing to 2.9 min.", "G₀W₀@r²SCAN quasiparticle energies with their ground state, 2 runs (30 atoms): 17 s (4 k-points, 1,496 bands, 165 eV screening cutoff) and 41 s (36 k-points, 742 bands, 100 eV screening cutoff) on 16 vCPUs (AMD EPYC).", "G₀W₀@r²SCAN quasiparticle energies with their ground state (30 atoms, 4 k-points, 2,803 bands, 260 eV screening cutoff): 29 s on 60 vCPUs (AMD EPYC).", "r²SCAN single point with band energies (30 atoms, 50 k-points, bands at 6 k-points): 5 s on 4 vCPUs (AMD EPYC 9R05).", "r²SCAN single point with band energies (30 atoms, 50 k-points, bands at 2 k-points): 11 s on 16 vCPUs (Intel Xeon).", "r²SCAN+SOC single point with band energies (30 atoms, 50 k-points, with a search for the band edges over many further k-points): 26 s on 16 vCPUs (AMD EPYC).", "Together these used 66 vCPU-minutes."]}}